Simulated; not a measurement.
{"formula": "Ba5Yb8Zn4O21", "space_group": "I4/m", "property": "refractive index and optical absorption", "method": {"name": "r²SCAN by independent particles, moved to HSE06's gap, without excitons, local fields, phonons or spin–orbit coupling", "program": "dft", "known_error": "We have no test on compounds of ytterbium, and in our tests on 54 other crystals with direct gaps over 1.2 eV, it missed the refractive index measured below the gap by 3% on average."}, "notes": ["Spin–orbit coupling, which is left out, splits a partly filled f shell, and may change the gap and this spectrum markedly.", "The onsets share the error of HSE06's gap. We have no test on such magnets, and in our tests on 44 magnetic insulators of 3d metals HSE06 missed the measured gap by 0.7 eV on average.", "Coordinates of k are in the reciprocal axes of the conventional cell.", "The remaining notes are on the crystal's structure and ground state.", "r²SCAN binds trivalent Yb too weakly, by about 0.6 eV for each Yb atom beyond its usual error, and divalent YbCl₂ by 0.4, in our tests against measurement. It also puts Yb's filled 4f levels too high, which narrows the gap of a compound of divalent Yb or closes it.", "Beside the open 4f shell of trivalent Ce, Eu or Yb, the gap in r²SCAN usually opens at the 4f levels, and was 4 to 8 times too narrow in our tests on five oxides.", "r²SCAN can choose the wrong magnetic order, or give one to a crystal that really has none."], "caution": "Some of these results are doubtful; see the notes after them.", "values": {"refractive_index_at_long_wavelengths": 1.92, "electronic_permittivity": 3.69, "refractive_index_at_589_nm": 1.95, "refractive_index_at_589_nm_by_polarisation": {"across c": 1.95, "along c": 1.96}, "birefringence_at_long_wavelengths": 0.009, "birefringence_at_589_nm": 0.013, "abbe_number": 41, "onset_of_direct_absorption_at_1_per_μm_eV": 4.26, "onset_above_band_gap_eV": 0.03, "onset_of_direct_absorption_at_10_per_μm_eV": 4.4, "direct_absorption_at_589_nm_per_μm": 0, "efficiency_of_an_ideal_solar_cell_0.5_μm_thick_by_direct_absorption_percent": 0.0}, "structure": {"cell": {"a": 13.624, "c": 5.646}, "sites": [["Ba", "2a", 0, 0, 0], ["Ba", "8h", 0.1403, 0.4644, 0], ["Yb", "8h", 0.1678, 0.7513, 0], ["Yb", "8h", 0.3584, 0.5883, 0], ["Zn", "8h", 0.0411, 0.2497, 0], ["O", "2b", 0, 0, 0.5], ["O", "8h", 0.0383, 0.6294, 0], ["O", "16i", 0.0481, 0.8223, 0.2502], ["O", "16i", 0.1481, 0.2572, 0.2486]], "relaxed_in": "r²SCAN", "starting_structure": "a measured one from the Crystallography Open Database"}, "ground_state": {"method": "r²SCAN", "program": "dft", "energy_above_hull_meV_per_atom": 0, "magnetic_order": "antiferromagnetic", "kind_of_order_is_decided_in_this_method": false}, "notes_on_the_results": {"notes": ["The shift to HSE06's gap, of 3.50 eV, is probably set by d or f levels. It would then be false for the other transitions, and this spectrum far from the real one.", "Every transition is moved up by 3.50 eV, which makes the least direct gap 4.25 eV, as in HSE06. The band gap in HSE06 is 4.23 eV, and without phonons nothing is absorbed between the two.", "The transition across r²SCAN's least direct gap, at the zone-boundary point k = (1, 0, 0), is forbidden or nearly so: its Kane energy 2|p|²/m is under 0.01 eV. No transition at that point up to 3.0 eV higher has a mean Kane energy of 1 eV.", "The polarisations' onsets lie close together: their spread, from where one reaches 1 per μm to where all do, is 0.04 eV.", "Up to 11 eV, the mean ε₂, smoothed by 0.1 eV, has a peak of 1.4 at 5.0 eV.", "The shift exceeds the gap that it corrects, so the strength of the absorption near the edge is uncertain. Where that absorption is strong, the index is uncertain too, even at long wavelengths. In a magnet one shift for all transitions is crude, and those within an ion's own shell, which colour many such crystals, are missing. r²SCAN misplaces the f levels of Yb, so the transitions from or to them are unreliable.", "The remaining notes are on the crystal's structure and ground state.", "The magnetic order is undecided, since the lowest states are too close to rank with confidence."]}, "run_times": {"this_property": ["HSE06 single point with band energies (38 atoms, 24 k-points, bands at 3 k-points, spin-polarised): 26 min on 32 vCPUs (AMD EPYC).", "r²SCAN single point with independent-particle optics (38 atoms, 81 k-points, 178 empty bands, k·p interpolation between the k-points, spin-polarised): 1.7 h on 16 vCPUs (AMD EPYC).", "r²SCAN single point with independent-particle optics (38 atoms, 81 k-points, 1 k-point for the optics, 114 empty bands, spin-polarised): 7.7 min on 32 vCPUs (AMD EPYC).", "r²SCAN single point with independent-particle optics, with its SCF unconverged (38 atoms, 81 k-points, 1 k-point for the optics, 114 empty bands, spin-polarised): 12 min on 16 vCPUs (AMD EPYC).", "Together these used 49 vCPU-hours."]}}